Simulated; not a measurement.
{"formula": "C13H14N4S", "space_group": "Pc", "property": "refractive index and optical absorption", "method": {"name": "r²SCAN+rVV10 by independent particles, moved to HSE06's gap, without excitons, local fields, phonons or spin–orbit coupling", "program": "dft", "known_error": "In our tests on three crystals of molecules or rare-gas atoms the refractive index was 6 to 9% too high, partly because their relaxed cells are denser than the measured ones."}, "notes": ["Local fields, which are strong in a molecule or a molecular ion, would lower the index most along its bonds, and can halve the birefringence.", "The onsets rest on HSE06's gap, which is too narrow in such crystals, and leave out excitons, which lower a real edge and so take back much of that error, or reverse it. In our two tests, that gap lay 0.3 and 0.4 eV above the measured edge of absorption.", "Coordinates of k are in the reciprocal axes of the conventional cell.", "The remaining notes are on the crystal's structure and ground state.", "In a crystal of molecules, the gap in r²SCAN+rVV10 was typically 35 to 45% narrower than by G₀W₀ in our tests."], "structure": {"cell": {"a": 6.831, "b": 9.074, "c": 10.373, "beta": 108.58}, "sites": [["C", "2a", 0, 0.0042, 0], ["C", "2a", 0.0675, 0.2425, 0.4253], ["C", "2a", 0.1461, 0.4785, 0.335], ["C", "2a", 0.2323, 0.3549, 0.0395], ["C", "2a", 0.2987, 0.4408, 0.9508], ["C", "2a", 0.4109, 0.1565, 0.7563], ["C", "2a", 0.5104, 0.4472, 0.9723], ["C", "2a", 0.5606, 0.2856, 0.1624], ["C", "2a", 0.5834, 0.2097, 0.7278], ["C", "2a", 0.6108, 0.013, 0.93], ["C", "2a", 0.643, 0.3689, 0.0798], ["C", "2a", 0.7772, 0.1596, 0.8052], ["C", "2a", 0.7934, 0.06, 0.9103], ["H", "2a", -0.0106, 0.4859, 0.8258], ["H", "2a", 0.0681, 0.3487, 0.026], ["H", "2a", 0.1068, 0.0956, 0.0367], ["H", "2a", 0.1747, 0.494, 0.7401], ["H", "2a", 0.2044, 0.0492, 0.3903], ["H", "2a", 0.2349, 0.2662, 0.2914], ["H", "2a", 0.2574, 0.195, 0.6985], ["H", "2a", 0.5716, 0.5129, 0.9065], ["H", "2a", 0.5657, 0.2889, 0.6465], ["H", "2a", 0.617, 0.0656, 0.5102], ["H", "2a", 0.6596, 0.2234, 0.2478], ["H", "2a", 0.8085, 0.3724, 0.0997], ["H", "2a", 0.9143, 0.1981, 0.7837], ["H", "2a", 0.9798, 0.052, 0.5879], ["N", "2a", 0.0982, 0.0958, 0.4302], ["N", "2a", 0.1578, 0.3192, 0.3483], ["N", "2a", 0.358, 0.2785, 0.1433], ["N", "2a", 0.423, 0.0586, 0.8548], ["S", "2a", 0.9244, 0.3266, 0.5107]], "relaxed_in": "r²SCAN+rVV10", "starting_structure": "a measured one from the Crystallography Open Database"}, "values": {"refractive_index_at_long_wavelengths": 1.79, "electronic_permittivity": 3.21, "refractive_index_at_589_nm": 1.84, "refractive_index_at_589_nm_by_polarisation": {"nearly perpendicular to the ab plane": 1.79, "along b": 1.79, "at 3° from a": 1.93}, "birefringence_at_long_wavelengths": 0.123, "birefringence_at_589_nm": 0.137, "abbe_number": 23, "onset_of_direct_absorption_at_1_per_μm_eV": 4.15, "onset_above_band_gap_eV": 0.0, "onset_of_direct_absorption_at_10_per_μm_eV": 4.16, "direct_absorption_at_589_nm_per_μm": 0, "efficiency_of_an_ideal_solar_cell_0.5_μm_thick_by_direct_absorption_percent": 0.0}, "ground_state": {"method": "r²SCAN+rVV10", "program": "dft", "energy_above_hull_meV_per_atom": 192, "magnetic_order": "none"}, "notes_on_the_results": {"notes": ["Every transition is moved up by 0.92 eV, which makes the least direct gap 4.15 eV, as in HSE06. That is also its band gap.", "The transition across r²SCAN+rVV10's least direct gap, at a point near k = (0, 0.33, 0), is weak: its Kane energy 2|p|²/m is 0.16 eV, as a mean over polarisations. Several states lie at each end, and the Kane energy is summed over those at one end. The first transition at that point whose mean Kane energy is 1 eV or more lies 1.58 eV higher. But absorption is strong just above that gap, so the transition across the least direct gap doesn't describe the edge.", "The polarisations' onsets lie close together: their spread, from where one reaches 1 per μm to where all do, is 0.02 eV.", "Up to 11 eV, the mean ε₂, smoothed by 0.1 eV, has 6 peaks, of which the lowest in energy and the most prominent are 1.1 at 4.3 eV, 5.7 at 6.1 eV, 5.3 at 6.6 eV and 3.3 at 7.1 eV."]}, "run_times": {"this_property": ["HSE06 single point with band energies (64 atoms, 12 k-points, bands at 8 k-points): 79 s on 16 vCPUs (Intel Xeon).", "r²SCAN+rVV10 single point with independent-particle optics (64 atoms, 36 k-points, 243 bands, k·p interpolation between the k-points): 53 s on 16 vCPUs (AMD EPYC).", "r²SCAN+rVV10 single point with independent-particle optics (64 atoms, 36 k-points, 1 k-point for the optics, 89 empty bands): 30 s on 16 vCPUs (AMD EPYC).", "Together these used 43 vCPU-minutes."]}}